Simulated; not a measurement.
{"formula": "Zr2Mn3", "space_group": "Fdd2", "property": "electric field gradients and quadrupole couplings", "method": {"name": "r²SCAN", "program": "dft", "known_error": "In our tests on 74 crystals, none a known magnet or with a U, 83 quadrupole couplings lay typically 10% from the measured ones, but small ones can be far off, and in four salts with nearly degenerate d orbitals Fe's Mössbauer splittings were mostly 1.6 to 3 times too large."}, "notes": ["The gradients are for atoms at rest. Vzz is the tensor's principal value of largest size. A coupling is the size of eQVzz/h, for the isotope's tabulated quadrupole moment Q (Stone, IAEA, INDC(NDS)-0833, 2021). A site's number counts its element's sites in the structure's order.", "The gradients are those of the magnetic state, whose order, uneven filling of the orbitals or slight distortion can give a site a gradient or an asymmetry that the structure's symmetry forbids. Where it makes a site's atoms differ, the largest is given. An NQR line leaves out the hyperfine field of that order, which would split it.", "The remaining notes are on the crystal's structure and ground state.", "r²SCAN can give a metal moments that are too large, or that the real one lacks, and can choose the wrong order.", "r²SCAN's large moments on Mn made several metals' volumes over 5% too large in our tests."], "caution": "Some of these results are doubtful; see the notes after them.", "structure": {"cell": {"a": 9.647, "b": 13.755, "c": 5.43}, "sites": [["Zr", "16b", 0.0723, 0.1953, 0], ["Mn", "8a", 0, 0, 0.1424], ["Mn", "16b", 0.0717, 0.1163, 0.5076]], "relaxed_in": "r²SCAN", "starting_structure": "a calculated one from the Alexandria database"}, "values": {"sites": {"Zr": {"Vzz_1e21_V_per_m2": -2.01, "asymmetry": 0.47, "isotope": "91Zr", "quadrupole_coupling_size_MHz": 8.54, "highest_NQR_line_MHz": 2.46}, "Mn1": {"Vzz_1e21_V_per_m2": -3.66, "asymmetry": 0.47, "Vzz_axis": "at 22° to its shortest bond (to Mn)", "isotope": "55Mn", "quadrupole_coupling_size_MHz": 29.2, "highest_NQR_line_MHz": 8.43}, "Mn2": {"Vzz_1e21_V_per_m2": -3.88, "asymmetry": 0.94, "Vzz_axis": "towards a neighbouring Mn", "isotope": "55Mn", "quadrupole_coupling_size_MHz": 31.0, "highest_NQR_line_MHz": 8.26}}}, "ground_state": {"method": "r²SCAN", "program": "dft", "energy_above_hull_meV_per_atom": 108, "magnetic_order": "ferrimagnetic"}, "notes_on_the_results": {"notes": ["By Löwdin's projections, Mn1's d orbitals hold 5.69 electrons, and dxy + dx²−y² − (dxz + dyz)/2 − dz² is −0.08, with z along the axis of Vzz; Mn2's d orbitals hold 5.67 electrons, and dxy + dx²−y² − (dxz + dyz)/2 − dz² is −0.04, with z along the axis of Vzz. These counts move charge from anions to cations, so they compare only between sites with like neighbours, and to about 0.03 electron. A positive imbalance makes Vzz more positive, but uneven p orbitals, which aren't counted, often outweigh it.", "At Zr, a coarser mesh of k-points may change the gradient by up to a quarter, or by 0.04 × 10²¹ V/m² where it is small.", "Where the asymmetry is near 1, Vzz's sign and axis say little.", "The remaining notes are on the crystal's structure and ground state.", "The crystal's relaxation moved far from the starting structure."]}, "run_times": {"this_property": ["r²SCAN single point with electric field gradients, 2 runs (10 atoms, spin-polarised): 85 s (1,152 k-points) and 5.1 min (2,592 k-points) on 16 vCPUs.", "r²SCAN single point (10 atoms, 500 k-points, spin-polarised): 1.8 min on 16 vCPUs (Intel Xeon).", "Together these used 2.2 vCPU-hours."]}}